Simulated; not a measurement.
{"material": "amorphous Y₀.₇Hf₀.₃O₁.₆₅ on GaN", "family": "amorphous insulators on GaN and silicon carbide", "design": {"channel": "GaN", "host": "Y", "guest": "Hf", "share": 0.3, "nitrogen": 0}, "what": "one periodic stack of amorphous Y₀.₇Hf₀.₃O₁.₆₅ and GaN(0001), with two interfaces", "formula": "Ga120Hf12Y28H18N120O75", "method": "Quenched from the melt with the learned potential PET-MAD, and partly relaxed in r²SCAN with the channel's inner planes held. The barriers use this stack's line-up, HSE06 edges for the channel, and dielectric-dependent PBE0 edges for the vibrating glass. The channel is two mirrored halves, whose backs are capped with hydrogen and face each other across a gap.", "check_against_measurements": {"summary": "Barriers for holes were compared with 18 photoemission values from three groups, mostly of simple oxides on GaN. A change of insulator within one group's values was 0.63 eV off, against 1.03 eV for predicting no change, but among the metal oxides alone it was hardly better than predicting no change. Barriers for electrons failed the same check (1.6 eV off, no better than no change), and oxynitrides, the interface's own dipole and the other properties are unchecked.", "properties": {"barrier for holes": {"bar": "missed, with an error in a change of 0.63 eV, where 0.5 was allowed and predicting no change gives 1.03", "least_change_taken_as_resolved": "0.65 eV"}}, "failed": {"barrier for electrons": "an error in a change of 1.63 eV, against a bar of 0.50 and 1.60 for predicting no change"}}, "known_limit": "Against 12 measured cases on GaN and SiC, ten of this method's conduction edges were within about 0.8 eV, as often high as low. MgO's was about 3 eV too low, and that of an oxide of Al and Ti 1.5 eV too high. So a change in the barrier for electrons between insulators was no better than predicting none.", "caveats": ["By our own rule, a cell is partly crystallised if its cations' strongest Bragg peak is over half a perfect crystal's. Glassy ones have 0.15 to 0.4 of it, and some lie between.", "The hybrid's gaps of these glasses can miss those of real films by about 2 eV either way. Silica's is 9.9 eV against a measured 8.9 (Afanas'ev and Stesmans, 2000), and MgO's barriers on GaN are 2.3 eV for holes and 0.1 for electrons, against a measured 1.2 and 2.8 (Supardan and colleagues, 2019)."], "quench_ps": 13.8, "partly_crystallised": false, "strongest_bragg_peak_of_the_cations": 0.363, "barriers_ev": {"electrons": 1.36, "holes": 1.383}, "r2scan_gap_at_one_k_point_ev": 2.368, "largest_force_left_ev_angstrom": 0.107, "structure_from_learned_potential": {"lattice_angstrom": [[9.567, 5.524, 0.0], [-9.567, 5.524, 0.0], [0.0, 0.0, 45.749]], "sites_fractional": [["Ga", 0.9993, 0.4962, 0.6047], ["Ga", 0.1684, 0.8346, 0.6152], ["Ga", 0.9974, 0.0081, 0.6159], ["Ga", 0.1763, 0.3383, 0.6129], ["Ga", 0.3342, 0.6684, 0.6113], ["Ga", 0.3306, 0.1581, 0.6129], ["Ga", 0.5006, 0.4969, 0.6158], ["Ga", 0.6709, 0.8231, 0.615], ["Ga", 0.5205, 0.0009, 0.6139], ["Ga", 0.6596, 0.3308, 0.6136], ["Ga", 0.8413, 0.6667, 0.6147], ["Ga", 0.8398, 0.1751, 0.6142], ["N", 0.1641, 0.6679, 0.5985], ["N", 0.3427, 0.9939, 0.6005], ["N", 0.1662, 0.1661, 0.5994], ["N", 0.3408, 0.5045, 0.5989], ["N", 0.5075, 0.8301, 0.5991], ["N", 0.4939, 0.33, 0.5993], ["N", 0.6705, 0.6576, 0.5996], ["N", 0.8303, 0.0014, 0.6008], ["N", 0.6732, 0.1723, 0.599], ["N", 0.8309, 0.4951, 0.5989], ["N", 0.0037, 0.8407, 0.6012], ["N", 0.0083, 0.3343, 0.5976], ["Ga", 0.168, 0.6689, 0.5555], ["Ga", 0.3351, 0.999, 0.5573], ["Ga", 0.1661, 0.1659, 0.5569], ["Ga", 0.335, 0.5003, 0.5565], ["Ga", 0.5021, 0.8337, 0.5566], ["Ga", 0.4987, 0.3334, 0.5568], ["Ga", 0.6664, 0.665, 0.5572], ["Ga", 0.8328, 0.9997, 0.5575], ["Ga", 0.6674, 0.1674, 0.5566], ["Ga", 0.8307, 0.4995, 0.5558], ["Ga", 0.0005, 0.835, 0.5577], ["Ga", 0.0009, 0.3312, 0.5552], ["N", 0.0, 0.5, 0.5425], ["N", 0.1667, 0.8333, 0.5425], ["N", 0.0, 0.0, 0.5425], ["N", 0.1667, 0.3333, 0.5425], ["N", 0.3333, 0.6667, 0.5425], ["N", 0.3333, 0.1667, 0.5425], ["N", 0.5, 0.5, 0.5425], ["N", 0.6667, 0.8333, 0.5425], ["N", 0.5, 0.0, 0.5425], ["N", 0.6667, 0.3333, 0.5425], ["N", 0.8333, 0.6667, 0.5425], ["N", 0.8333, 0.1667, 0.5425], ["Ga", 0.0, 0.5, 0.4998], ["Ga", 0.1667, 0.8333, 0.4998], ["Ga", 0.0, 0.0, 0.4998], ["Ga", 0.1667, 0.3333, 0.4998], ["Ga", 0.3333, 0.6667, 0.4998], ["Ga", 0.3333, 0.1667, 0.4998], ["Ga", 0.5, 0.5, 0.4998], ["Ga", 0.6667, 0.8333, 0.4998], ["Ga", 0.5, 0.0, 0.4998], ["Ga", 0.6667, 0.3333, 0.4998], ["Ga", 0.8333, 0.6667, 0.4998], ["Ga", 0.8333, 0.1667, 0.4998], ["N", 0.1667, 0.6667, 0.4858], ["N", 0.3333, 1.0, 0.4858], ["N", 0.1667, 0.1667, 0.4858], ["N", 0.3333, 0.5, 0.4858], ["N", 0.5, 0.8333, 0.4858], ["N", 0.5, 0.3333, 0.4858], ["N", 0.6667, 0.6667, 0.4858], ["N", 0.8333, 1.0, 0.4858], ["N", 0.6667, 0.1667, 0.4858], ["N", 0.8333, 0.5, 0.4858], ["N", 0.0, 0.8333, 0.4858], ["N", 1.0, 0.3333, 0.4858], ["Ga", 0.1667, 0.6667, 0.443], ["Ga", 0.3333, 1.0, 0.443], ["Ga", 0.1667, 0.1667, 0.443], ["Ga", 0.3333, 0.5, 0.443], ["Ga", 0.5, 0.8333, 0.443], ["Ga", 0.5, 0.3333, 0.443], ["Ga", 0.6667, 0.6667, 0.443], ["Ga", 0.8333, 1.0, 0.443], ["Ga", 0.6667, 0.1667, 0.443], ["Ga", 0.8333, 0.5, 0.443], ["Ga", 0.0, 0.8333, 0.443], ["Ga", 1.0, 0.3333, 0.443], ["N", 0.0, 0.5, 0.429], ["N", 0.1667, 0.8333, 0.429], ["N", 0.0, 0.0, 0.429], ["N", 0.1667, 0.3333, 0.429], ["N", 0.3333, 0.6667, 0.429], ["N", 0.3333, 0.1667, 0.429], ["N", 0.5, 0.5, 0.429], ["N", 0.6667, 0.8333, 0.429], ["N", 0.5, 0.0, 0.429], ["N", 0.6667, 0.3333, 0.429], ["N", 0.8333, 0.6667, 0.429], ["N", 0.8333, 0.1667, 0.429], ["Ga", 0.0, 0.5, 0.3862], ["Ga", 0.1667, 0.8333, 0.3862], ["Ga", 0.0, 0.0, 0.3862], ["Ga", 0.1667, 0.3333, 0.3862], ["Ga", 0.3333, 0.6667, 0.3862], ["Ga", 0.3333, 0.1667, 0.3862], ["Ga", 0.5, 0.5, 0.3862], ["Ga", 0.6667, 0.8333, 0.3862], ["Ga", 0.5, 0.0, 0.3862], ["Ga", 0.6667, 0.3333, 0.3862], ["Ga", 0.8333, 0.6667, 0.3862], ["Ga", 0.8333, 0.1667, 0.3862], ["N", 0.1667, 0.6667, 0.3722], ["N", 0.3333, 1.0, 0.3722], ["N", 0.1667, 0.1667, 0.3722], ["N", 0.3333, 0.5, 0.3722], ["N", 0.5, 0.8333, 0.3722], ["N", 0.5, 0.3333, 0.3722], ["N", 0.6667, 0.6667, 0.3722], ["N", 0.8333, 1.0, 0.3722], ["N", 0.6667, 0.1667, 0.3722], ["N", 0.8333, 0.5, 0.3722], ["N", 0.0, 0.8333, 0.3722], ["N", 1.0, 0.3333, 0.3722], ["H", 0.3333, 1.0, 0.3499], ["H", 0.1667, 0.1667, 0.3499], ["H", 0.3333, 0.5, 0.3499], ["H", 0.5, 0.8333, 0.3499], ["H", 0.6667, 0.6667, 0.3499], ["H", 0.6667, 0.1667, 0.3499], ["H", 0.8333, 0.5, 0.3499], ["H", 0.0, 0.8333, 0.3499], ["H", 1.0, 0.3333, 0.3499], ["Ga", 0.9973, 0.5069, 0.9978], ["Ga", 0.1654, 0.8367, 0.0014], ["Ga", 0.9964, 0.0006, 0.9998], ["Ga", 0.1618, 0.3355, 0.0004], ["Ga", 0.3284, 0.6641, 0.0003], ["Ga", 0.3324, 0.1673, 0.9994], ["Ga", 0.5047, 0.5031, 0.0001], ["Ga", 0.6612, 0.8325, 0.0008], ["Ga", 0.4986, 0.9995, 0.9998], ["Ga", 0.665, 0.3328, 0.9993], ["Ga", 0.8329, 0.6696, 0.0003], ["Ga", 0.8303, 0.1657, 0.9999], ["N", 0.1636, 0.6682, 0.0141], ["N", 0.3341, 0.0029, 0.0142], ["N", 0.1646, 0.1681, 0.013], ["N", 0.333, 0.498, 0.0137], ["N", 0.4949, 0.8325, 0.0141], ["N", 0.4987, 0.3327, 0.0138], ["N", 0.667, 0.6691, 0.0146], ["N", 0.8298, 0.9996, 0.0143], ["N", 0.6644, 0.1659, 0.0136], ["N", 0.8307, 0.5012, 0.0135], ["N", 0.9982, 0.8363, 0.0144], ["N", 0.9962, 0.3378, 0.013], ["Ga", 0.166, 0.6664, 0.0566], ["Ga", 0.334, 0.0007, 0.0568], ["Ga", 0.1667, 0.1667, 0.0563], ["Ga", 0.3337, 0.4997, 0.0565], ["Ga", 0.4993, 0.8334, 0.0567], ["Ga", 0.5, 0.3331, 0.0564], ["Ga", 0.6669, 0.6669, 0.057], ["Ga", 0.833, 1.0, 0.0567], ["Ga", 0.6664, 0.1666, 0.0564], ["Ga", 0.8333, 0.5, 0.0563], ["Ga", 0.9995, 0.8337, 0.0569], ["Ga", 0.9993, 0.3344, 0.0562], ["N", 0.0, 0.5, 0.0708], ["N", 0.1667, 0.8333, 0.0708], ["N", 0.0, 0.0, 0.0708], ["N", 0.1667, 0.3333, 0.0708], ["N", 0.3333, 0.6667, 0.0708], ["N", 0.3333, 0.1667, 0.0708], ["N", 0.5, 0.5, 0.0708], ["N", 0.6667, 0.8333, 0.0708], ["N", 0.5, 0.0, 0.0708], ["N", 0.6667, 0.3333, 0.0708], ["N", 0.8333, 0.6667, 0.0708], ["N", 0.8333, 0.1667, 0.0708], ["Ga", 0.0, 0.5, 0.1135], ["Ga", 0.1667, 0.8333, 0.1135], ["Ga", 0.0, 0.0, 0.1135], ["Ga", 0.1667, 0.3333, 0.1135], ["Ga", 0.3333, 0.6667, 0.1135], ["Ga", 0.3333, 0.1667, 0.1135], ["Ga", 0.5, 0.5, 0.1135], ["Ga", 0.6667, 0.8333, 0.1135], ["Ga", 0.5, 0.0, 0.1135], ["Ga", 0.6667, 0.3333, 0.1135], ["Ga", 0.8333, 0.6667, 0.1135], ["Ga", 0.8333, 0.1667, 0.1135], ["N", 0.1667, 0.6667, 0.1275], ["N", 0.3333, 1.0, 0.1275], ["N", 0.1667, 0.1667, 0.1275], ["N", 0.3333, 0.5, 0.1275], ["N", 0.5, 0.8333, 0.1275], ["N", 0.5, 0.3333, 0.1275], ["N", 0.6667, 0.6667, 0.1275], ["N", 0.8333, 1.0, 0.1275], ["N", 0.6667, 0.1667, 0.1275], ["N", 0.8333, 0.5, 0.1275], ["N", 0.0, 0.8333, 0.1275], ["N", 1.0, 0.3333, 0.1275], ["Ga", 0.1667, 0.6667, 0.1703], ["Ga", 0.3333, 1.0, 0.1703], ["Ga", 0.1667, 0.1667, 0.1703], ["Ga", 0.3333, 0.5, 0.1703], ["Ga", 0.5, 0.8333, 0.1703], ["Ga", 0.5, 0.3333, 0.1703], ["Ga", 0.6667, 0.6667, 0.1703], ["Ga", 0.8333, 1.0, 0.1703], ["Ga", 0.6667, 0.1667, 0.1703], ["Ga", 0.8333, 0.5, 0.1703], ["Ga", 0.0, 0.8333, 0.1703], ["Ga", 1.0, 0.3333, 0.1703], ["N", 0.0, 0.5, 0.1843], ["N", 0.1667, 0.8333, 0.1843], ["N", 0.0, 0.0, 0.1843], ["N", 0.1667, 0.3333, 0.1843], ["N", 0.3333, 0.6667, 0.1843], ["N", 0.3333, 0.1667, 0.1843], ["N", 0.5, 0.5, 0.1843], ["N", 0.6667, 0.8333, 0.1843], ["N", 0.5, 0.0, 0.1843], ["N", 0.6667, 0.3333, 0.1843], ["N", 0.8333, 0.6667, 0.1843], ["N", 0.8333, 0.1667, 0.1843], ["Ga", 0.0, 0.5, 0.2271], ["Ga", 0.1667, 0.8333, 0.2271], ["Ga", 0.0, 0.0, 0.2271], ["Ga", 0.1667, 0.3333, 0.2271], ["Ga", 0.3333, 0.6667, 0.2271], ["Ga", 0.3333, 0.1667, 0.2271], ["Ga", 0.5, 0.5, 0.2271], ["Ga", 0.6667, 0.8333, 0.2271], ["Ga", 0.5, 0.0, 0.2271], ["Ga", 0.6667, 0.3333, 0.2271], ["Ga", 0.8333, 0.6667, 0.2271], ["Ga", 0.8333, 0.1667, 0.2271], ["N", 0.1667, 0.6667, 0.2411], ["N", 0.3333, 1.0, 0.2411], ["N", 0.1667, 0.1667, 0.2411], ["N", 0.3333, 0.5, 0.2411], ["N", 0.5, 0.8333, 0.2411], ["N", 0.5, 0.3333, 0.2411], ["N", 0.6667, 0.6667, 0.2411], ["N", 0.8333, 1.0, 0.2411], ["N", 0.6667, 0.1667, 0.2411], ["N", 0.8333, 0.5, 0.2411], ["N", 0.0, 0.8333, 0.2411], ["N", 1.0, 0.3333, 0.2411], ["H", 0.3333, 1.0, 0.2634], ["H", 0.1667, 0.1667, 0.2634], ["H", 0.3333, 0.5, 0.2634], ["H", 0.5, 0.8333, 0.2634], ["H", 0.6667, 0.6667, 0.2634], ["H", 0.6667, 0.1667, 0.2634], ["H", 0.8333, 0.5, 0.2634], ["H", 0.0, 0.8333, 0.2634], ["H", 1.0, 0.3333, 0.2634], ["O", 0.8767, 0.2426, 0.6519], ["O", 0.8733, 0.6424, 0.653], ["O", 0.4563, 0.9763, 0.7931], ["O", 0.4926, 0.4859, 0.6578], ["O", 0.763, 0.9334, 0.8399], ["O", 0.9237, 0.0034, 0.9012], ["Y", 0.0237, 0.6296, 0.6865], ["Y", 0.6856, 0.1826, 0.9289], ["O", 0.0619, 0.8545, 0.7757], ["Y", 0.0422, 0.2545, 0.684], ["O", 0.7811, 0.6298, 0.7651], ["O", 0.8416, 0.6827, 0.9595], ["Hf", 0.9863, 0.1664, 0.9332], ["O", 0.978, 0.7963, 0.7081], ["O", 0.3136, 0.6413, 0.9609], ["O", 0.5319, 0.4557, 0.8414], ["O", 0.3361, 0.0869, 0.7573], ["Y", 0.8067, 0.8375, 0.9344], ["O", 0.053, 0.2687, 0.7553], ["Y", 0.5201, 0.2632, 0.8687], ["Y", 0.7136, 0.2296, 0.6809], ["O", 0.1623, 0.2269, 0.9094], ["O", 0.4235, 0.1656, 0.8229], ["Hf", 0.4549, 0.5467, 0.874], ["Y", 0.816, 0.7811, 0.8611], ["Y", 0.2333, 0.7979, 0.8704], ["O", 0.3352, 0.5171, 0.8386], ["Y", 0.2598, 0.2517, 0.7529], ["O", 0.3172, 0.6851, 0.6503], ["O", 0.1674, 0.8661, 0.9616], ["Hf", 0.5344, 0.7203, 0.7425], ["O", 0.5279, 0.5006, 0.9601], ["O", 0.1915, 0.5799, 0.787], ["O", 0.3841, 0.7667, 0.7563], ["O", 0.1874, 0.1352, 0.7967], ["O", 0.0663, 0.599, 0.8909], ["O", 0.6459, 0.9393, 0.7416], ["O", 0.0953, 0.2588, 0.8289], ["O", 0.6891, 0.1994, 0.7519], ["Y", 0.344, 0.3536, 0.9366], ["Y", 0.343, 0.5517, 0.6802], ["Hf", 0.6212, 0.5389, 0.8002], ["O", 0.559, 0.6853, 0.7853], ["O", 0.4696, 0.1202, 0.9051], ["O", 0.297, 0.1157, 0.6518], ["Y", 0.1445, 0.5071, 0.9296], ["O", 0.6746, 0.3304, 0.959], ["Hf", 0.3346, 0.0, 0.9358], ["O", 0.5725, 0.4248, 0.7156], ["O", 0.6475, 0.9819, 0.9071], ["O", 0.8305, 0.1584, 0.9594], ["O", 0.1203, 0.4825, 0.7002], ["O", 0.9364, 0.457, 0.826], ["Y", 0.1173, 0.9828, 0.6798], ["Y", 0.7016, 0.9147, 0.6865], ["O", 0.4929, 0.9981, 0.9582], ["O", 0.1954, 0.8104, 0.8222], ["Y", 0.7457, 0.4262, 0.7438], ["Y", 0.3864, 0.7351, 0.8057], ["O", 0.7129, 0.7535, 0.7178], ["Hf", 0.1194, 0.0667, 0.882], ["O", 0.4832, 0.0931, 0.6993], ["O", 0.4372, 0.8326, 0.8531], ["O", 0.5829, 0.9998, 0.6531], ["O", 0.8922, 0.9751, 0.7628], ["O", 0.3343, 0.1657, 0.958], ["O", 0.3022, 0.8111, 0.9161], ["Hf", 0.6341, 0.9655, 0.8643], ["O", 0.8368, 0.1347, 0.7061], ["Y", 0.955, 0.0442, 0.8106], ["O", 0.023, 0.9527, 0.8468], ["Y", 0.701, 0.5968, 0.6822], ["O", 0.6689, 0.3901, 0.791], ["O", 0.5015, 0.4221, 0.9003], ["O", 0.619, 0.316, 0.6529], ["Y", 0.0364, 0.3702, 0.7989], ["O", 0.8428, 0.6965, 0.9036], ["O", 0.2214, 0.7569, 0.7135], ["Hf", 0.2755, 0.0049, 0.7976], ["O", 0.342, 0.5483, 0.908], ["O", 0.1991, 0.367, 0.6522], ["O", 0.167, 0.9324, 0.9003], ["O", 0.9861, 0.5423, 0.7539], ["O", 0.1652, 0.8268, 0.6563], ["Y", 0.4739, 0.7805, 0.9303], ["O", 0.8331, 0.1608, 0.7954], ["Y", 0.9008, 0.3971, 0.8717], ["Y", 0.6871, 0.4936, 0.9308], ["O", 0.6729, 0.1599, 0.8527], ["O", 0.692, 0.7789, 0.6532], ["O", 0.3508, 0.5368, 0.7311], ["O", 0.976, 0.0063, 0.9593], ["O", 0.4853, 0.7756, 0.6985], ["Y", 0.4705, 0.9967, 0.7437], ["O", 0.4083, 0.3955, 0.7866], ["O", 0.2953, 0.2175, 0.8635], ["O", 0.8038, 0.66, 0.8236], ["O", 0.64, 0.8167, 0.9607], ["O", 0.8222, 0.4497, 0.6983], ["Y", 0.3743, 0.8757, 0.6761], ["O", 0.2096, 0.1888, 0.7051], ["O", 0.0072, 0.5433, 0.9574], ["O", 0.985, 0.0366, 0.6568], ["O", 0.1445, 0.3316, 0.9585], ["Hf", 0.3052, 0.3119, 0.8246], ["Y", 0.4363, 0.2692, 0.6834], ["Y", 0.0274, 0.7183, 0.9302], ["O", 0.9455, 0.2991, 0.9092], ["Hf", 0.1932, 0.5967, 0.7406], ["O", 0.6099, 0.737, 0.8832], ["Y", 0.6373, 0.1868, 0.8041], ["Hf", 0.9056, 0.8125, 0.7472], ["O", 0.7249, 0.3687, 0.8963], ["Y", 0.9864, 0.6497, 0.7989], ["Hf", 0.8303, 0.119, 0.7512]]}, "structure_after_r2scan": {"lattice_angstrom": [[9.567, 5.524, 0.0], [-9.567, 5.524, 0.0], [0.0, 0.0, 45.749]], "sites_fractional": [["Ga", 0.9983, 0.4949, 0.6054], ["Ga", 0.1678, 0.8342, 0.6151], ["Ga", 0.9967, 0.0073, 0.6162], ["Ga", 0.1752, 0.3367, 0.6133], ["Ga", 0.3326, 0.6675, 0.6114], ["Ga", 0.3298, 0.1573, 0.613], ["Ga", 0.5006, 0.4962, 0.6158], ["Ga", 0.6707, 0.822, 0.6149], ["Ga", 0.5202, 0.0001, 0.614], ["Ga", 0.6595, 0.3303, 0.6141], ["Ga", 0.8413, 0.6654, 0.6146], ["Ga", 0.8394, 0.1753, 0.6148], ["N", 0.163, 0.6671, 0.5985], ["N", 0.3425, 0.9936, 0.6006], ["N", 0.1655, 0.1651, 0.5995], ["N", 0.3401, 0.5037, 0.5992], ["N", 0.5068, 0.8292, 0.5993], ["N", 0.4937, 0.329, 0.5995], ["N", 0.6705, 0.657, 0.5996], ["N", 0.8299, 0.0011, 0.601], ["N", 0.6728, 0.1717, 0.5993], ["N", 0.8302, 0.4941, 0.5988], ["N", 0.0032, 0.8402, 0.6012], ["N", 0.0079, 0.3335, 0.5979], ["Ga", 0.1676, 0.6687, 0.5556], ["Ga", 0.3352, 0.9991, 0.5574], ["Ga", 0.166, 0.1659, 0.557], ["Ga", 0.335, 0.5001, 0.5568], ["Ga", 0.502, 0.8336, 0.5568], ["Ga", 0.4987, 0.3333, 0.557], ["Ga", 0.6665, 0.6648, 0.5572], ["Ga", 0.8328, 0.9999, 0.5577], ["Ga", 0.6674, 0.1675, 0.5569], ["Ga", 0.8306, 0.4993, 0.5559], ["Ga", 0.0004, 0.8351, 0.5577], ["Ga", 0.0009, 0.3312, 0.5555], ["N", 0.0, 0.5, 0.5425], ["N", 0.1667, 0.8333, 0.5425], ["N", 0.0, 0.0, 0.5425], ["N", 0.1667, 0.3333, 0.5425], ["N", 0.3333, 0.6667, 0.5425], ["N", 0.3333, 0.1667, 0.5425], ["N", 0.5, 0.5, 0.5425], ["N", 0.6667, 0.8333, 0.5425], ["N", 0.5, 0.0, 0.5425], ["N", 0.6667, 0.3333, 0.5425], ["N", 0.8333, 0.6667, 0.5425], ["N", 0.8333, 0.1667, 0.5425], ["Ga", 0.0, 0.5, 0.4998], ["Ga", 0.1667, 0.8333, 0.4998], ["Ga", 0.0, 0.0, 0.4998], ["Ga", 0.1667, 0.3333, 0.4998], ["Ga", 0.3333, 0.6667, 0.4998], ["Ga", 0.3333, 0.1667, 0.4998], ["Ga", 0.5, 0.5, 0.4998], ["Ga", 0.6667, 0.8333, 0.4998], ["Ga", 0.5, 0.0, 0.4998], ["Ga", 0.6667, 0.3333, 0.4998], ["Ga", 0.8333, 0.6667, 0.4998], ["Ga", 0.8333, 0.1667, 0.4998], ["N", 0.1667, 0.6667, 0.4858], ["N", 0.3333, 1.0, 0.4858], ["N", 0.1667, 0.1667, 0.4858], ["N", 0.3333, 0.5, 0.4858], ["N", 0.5, 0.8333, 0.4858], ["N", 0.5, 0.3333, 0.4858], ["N", 0.6667, 0.6667, 0.4858], ["N", 0.8333, 1.0, 0.4858], ["N", 0.6667, 0.1667, 0.4858], ["N", 0.8333, 0.5, 0.4858], ["N", 0.0, 0.8333, 0.4858], ["N", 1.0, 0.3333, 0.4858], ["Ga", 0.1667, 0.6667, 0.443], ["Ga", 0.3333, 1.0, 0.443], ["Ga", 0.1667, 0.1667, 0.443], ["Ga", 0.3333, 0.5, 0.443], ["Ga", 0.5, 0.8333, 0.443], ["Ga", 0.5, 0.3333, 0.443], ["Ga", 0.6667, 0.6667, 0.443], ["Ga", 0.8333, 1.0, 0.443], ["Ga", 0.6667, 0.1667, 0.443], ["Ga", 0.8333, 0.5, 0.443], ["Ga", 0.0, 0.8333, 0.443], ["Ga", 1.0, 0.3333, 0.443], ["N", 0.0, 0.5, 0.429], ["N", 0.1667, 0.8333, 0.429], ["N", 0.0, 0.0, 0.429], ["N", 0.1667, 0.3333, 0.429], ["N", 0.3333, 0.6667, 0.429], ["N", 0.3333, 0.1667, 0.429], ["N", 0.5, 0.5, 0.429], ["N", 0.6667, 0.8333, 0.429], ["N", 0.5, 0.0, 0.429], ["N", 0.6667, 0.3333, 0.429], ["N", 0.8333, 0.6667, 0.429], ["N", 0.8333, 0.1667, 0.429], ["Ga", 0.0, 0.5, 0.3862], ["Ga", 0.1667, 0.8333, 0.3862], ["Ga", 0.0, 0.0, 0.3862], ["Ga", 0.1667, 0.3333, 0.3862], ["Ga", 0.3333, 0.6667, 0.3862], ["Ga", 0.3333, 0.1667, 0.3862], ["Ga", 0.5, 0.5, 0.3862], ["Ga", 0.6667, 0.8333, 0.3862], ["Ga", 0.5, 0.0, 0.3862], ["Ga", 0.6667, 0.3333, 0.3862], ["Ga", 0.8333, 0.6667, 0.3862], ["Ga", 0.8333, 0.1667, 0.3862], ["N", 0.1667, 0.6667, 0.3722], ["N", 0.3333, 1.0, 0.3722], ["N", 0.1667, 0.1667, 0.3722], ["N", 0.3333, 0.5, 0.3722], ["N", 0.5, 0.8333, 0.3722], ["N", 0.5, 0.3333, 0.3722], ["N", 0.6667, 0.6667, 0.3722], ["N", 0.8333, 1.0, 0.3722], ["N", 0.6667, 0.1667, 0.3722], ["N", 0.8333, 0.5, 0.3722], ["N", 0.0, 0.8333, 0.3722], ["N", 1.0, 0.3333, 0.3722], ["H", 0.3333, 1.0, 0.3499], ["H", 0.1667, 0.1667, 0.3499], ["H", 0.3333, 0.5, 0.3499], ["H", 0.5, 0.8333, 0.3499], ["H", 0.6667, 0.6667, 0.3499], ["H", 0.6667, 0.1667, 0.3499], ["H", 0.8333, 0.5, 0.3499], ["H", 0.0, 0.8333, 0.3499], ["H", 1.0, 0.3333, 0.3499], ["Ga", 0.9974, 0.5074, 0.9979], ["Ga", 0.1658, 0.8372, 0.001], ["Ga", 0.9964, 0.0008, 0.9998], ["Ga", 0.1619, 0.3355, 0.0003], ["Ga", 0.3287, 0.6649, 1.0], ["Ga", 0.3325, 0.1672, 0.9995], ["Ga", 0.5052, 0.5036, 0.9999], ["Ga", 0.6614, 0.8331, 0.0007], ["Ga", 0.4987, 0.0002, 0.9995], ["Ga", 0.6651, 0.3333, 0.9993], ["Ga", 0.8331, 0.6696, 0.0003], ["Ga", 0.8306, 0.1661, 0.9997], ["N", 0.164, 0.669, 0.014], ["N", 0.3344, 0.003, 0.0141], ["N", 0.1647, 0.1683, 0.0131], ["N", 0.3334, 0.4987, 0.0135], ["N", 0.4951, 0.8332, 0.014], ["N", 0.4989, 0.3331, 0.0138], ["N", 0.6674, 0.6698, 0.0145], ["N", 0.8299, 0.0002, 0.0143], ["N", 0.6647, 0.1663, 0.0135], ["N", 0.8309, 0.5015, 0.0136], ["N", 0.9987, 0.8366, 0.0143], ["N", 0.9966, 0.3382, 0.013], ["Ga", 0.166, 0.6666, 0.0565], ["Ga", 0.334, 0.0006, 0.0566], ["Ga", 0.1666, 0.1668, 0.0563], ["Ga", 0.3337, 0.4998, 0.0564], ["Ga", 0.4992, 0.8335, 0.0566], ["Ga", 0.5, 0.3332, 0.0564], ["Ga", 0.667, 0.667, 0.0568], ["Ga", 0.8329, 0.0, 0.0567], ["Ga", 0.6663, 0.1666, 0.0563], ["Ga", 0.8333, 0.5001, 0.0563], ["Ga", 0.9996, 0.8338, 0.0568], ["Ga", 0.9993, 0.3345, 0.0561], ["N", 0.0, 0.5, 0.0708], ["N", 0.1667, 0.8333, 0.0708], ["N", 0.0, 0.0, 0.0708], ["N", 0.1667, 0.3333, 0.0708], ["N", 0.3333, 0.6667, 0.0708], ["N", 0.3333, 0.1667, 0.0708], ["N", 0.5, 0.5, 0.0708], ["N", 0.6667, 0.8333, 0.0708], ["N", 0.5, 0.0, 0.0708], ["N", 0.6667, 0.3333, 0.0708], ["N", 0.8333, 0.6667, 0.0708], ["N", 0.8333, 0.1667, 0.0708], ["Ga", 0.0, 0.5, 0.1135], ["Ga", 0.1667, 0.8333, 0.1135], ["Ga", 0.0, 0.0, 0.1135], ["Ga", 0.1667, 0.3333, 0.1135], ["Ga", 0.3333, 0.6667, 0.1135], ["Ga", 0.3333, 0.1667, 0.1135], ["Ga", 0.5, 0.5, 0.1135], ["Ga", 0.6667, 0.8333, 0.1135], ["Ga", 0.5, 0.0, 0.1135], ["Ga", 0.6667, 0.3333, 0.1135], ["Ga", 0.8333, 0.6667, 0.1135], ["Ga", 0.8333, 0.1667, 0.1135], ["N", 0.1667, 0.6667, 0.1275], ["N", 0.3333, 1.0, 0.1275], ["N", 0.1667, 0.1667, 0.1275], ["N", 0.3333, 0.5, 0.1275], ["N", 0.5, 0.8333, 0.1275], ["N", 0.5, 0.3333, 0.1275], ["N", 0.6667, 0.6667, 0.1275], ["N", 0.8333, 1.0, 0.1275], ["N", 0.6667, 0.1667, 0.1275], ["N", 0.8333, 0.5, 0.1275], ["N", 0.0, 0.8333, 0.1275], ["N", 1.0, 0.3333, 0.1275], ["Ga", 0.1667, 0.6667, 0.1703], ["Ga", 0.3333, 1.0, 0.1703], ["Ga", 0.1667, 0.1667, 0.1703], ["Ga", 0.3333, 0.5, 0.1703], ["Ga", 0.5, 0.8333, 0.1703], ["Ga", 0.5, 0.3333, 0.1703], ["Ga", 0.6667, 0.6667, 0.1703], ["Ga", 0.8333, 1.0, 0.1703], ["Ga", 0.6667, 0.1667, 0.1703], ["Ga", 0.8333, 0.5, 0.1703], ["Ga", 0.0, 0.8333, 0.1703], ["Ga", 1.0, 0.3333, 0.1703], ["N", 0.0, 0.5, 0.1843], ["N", 0.1667, 0.8333, 0.1843], ["N", 0.0, 0.0, 0.1843], ["N", 0.1667, 0.3333, 0.1843], ["N", 0.3333, 0.6667, 0.1843], ["N", 0.3333, 0.1667, 0.1843], ["N", 0.5, 0.5, 0.1843], ["N", 0.6667, 0.8333, 0.1843], ["N", 0.5, 0.0, 0.1843], ["N", 0.6667, 0.3333, 0.1843], ["N", 0.8333, 0.6667, 0.1843], ["N", 0.8333, 0.1667, 0.1843], ["Ga", 0.0, 0.5, 0.2271], ["Ga", 0.1667, 0.8333, 0.2271], ["Ga", 0.0, 0.0, 0.2271], ["Ga", 0.1667, 0.3333, 0.2271], ["Ga", 0.3333, 0.6667, 0.2271], ["Ga", 0.3333, 0.1667, 0.2271], ["Ga", 0.5, 0.5, 0.2271], ["Ga", 0.6667, 0.8333, 0.2271], ["Ga", 0.5, 0.0, 0.2271], ["Ga", 0.6667, 0.3333, 0.2271], ["Ga", 0.8333, 0.6667, 0.2271], ["Ga", 0.8333, 0.1667, 0.2271], ["N", 0.1667, 0.6667, 0.2411], ["N", 0.3333, 1.0, 0.2411], ["N", 0.1667, 0.1667, 0.2411], ["N", 0.3333, 0.5, 0.2411], ["N", 0.5, 0.8333, 0.2411], ["N", 0.5, 0.3333, 0.2411], ["N", 0.6667, 0.6667, 0.2411], ["N", 0.8333, 1.0, 0.2411], ["N", 0.6667, 0.1667, 0.2411], ["N", 0.8333, 0.5, 0.2411], ["N", 0.0, 0.8333, 0.2411], ["N", 1.0, 0.3333, 0.2411], ["H", 0.3333, 1.0, 0.2634], ["H", 0.1667, 0.1667, 0.2634], ["H", 0.3333, 0.5, 0.2634], ["H", 0.5, 0.8333, 0.2634], ["H", 0.6667, 0.6667, 0.2634], ["H", 0.6667, 0.1667, 0.2634], ["H", 0.8333, 0.5, 0.2634], ["H", 0.0, 0.8333, 0.2634], ["H", 1.0, 0.3333, 0.2634], ["O", 0.8748, 0.2446, 0.6524], ["O", 0.8729, 0.6379, 0.6528], ["O", 0.4448, 0.9701, 0.7918], ["O", 0.4927, 0.4847, 0.6578], ["O", 0.7625, 0.9422, 0.8407], ["O", 0.9245, 0.0003, 0.9009], ["Y", 0.028, 0.6308, 0.6859], ["Y", 0.6873, 0.1862, 0.9286], ["O", 0.0571, 0.8596, 0.7757], ["Y", 0.0404, 0.2538, 0.6854], ["O", 0.7854, 0.6305, 0.7656], ["O", 0.8417, 0.682, 0.9596], ["Hf", 0.9863, 0.1646, 0.933], ["O", 0.977, 0.7952, 0.7083], ["O", 0.314, 0.6455, 0.9606], ["O", 0.5271, 0.4579, 0.8413], ["O", 0.3319, 0.0903, 0.7579], ["Y", 0.806, 0.8356, 0.9346], ["O", 0.0407, 0.2614, 0.7526], ["Y", 0.5183, 0.2666, 0.8678], ["Y", 0.7122, 0.2304, 0.6821], ["O", 0.1638, 0.2218, 0.9101], ["O", 0.4201, 0.1533, 0.8244], ["Hf", 0.4574, 0.55, 0.8749], ["Y", 0.8158, 0.7918, 0.8622], ["Y", 0.2302, 0.7921, 0.8695], ["O", 0.3391, 0.5313, 0.8396], ["Y", 0.2541, 0.2545, 0.7534], ["O", 0.3101, 0.681, 0.6504], ["O", 0.1685, 0.8656, 0.9612], ["Hf", 0.5317, 0.7189, 0.7418], ["O", 0.5285, 0.5012, 0.96], ["O", 0.2219, 0.5389, 0.7839], ["O", 0.3784, 0.7596, 0.7562], ["O", 0.184, 0.1415, 0.7975], ["O", 0.0667, 0.5965, 0.8923], ["O", 0.6369, 0.9365, 0.7405], ["O", 0.0859, 0.273, 0.8268], ["O", 0.6808, 0.1976, 0.7508], ["Y", 0.3452, 0.3513, 0.9366], ["Y", 0.3418, 0.5484, 0.6795], ["Hf", 0.6157, 0.5361, 0.8006], ["O", 0.56, 0.6853, 0.7846], ["O", 0.4679, 0.1294, 0.9053], ["O", 0.2964, 0.1186, 0.6519], ["Y", 0.1441, 0.5055, 0.9298], ["O", 0.6744, 0.3315, 0.9592], ["Hf", 0.3357, 0.0006, 0.9352], ["O", 0.5808, 0.4236, 0.7152], ["O", 0.645, 0.9873, 0.9062], ["O", 0.8311, 0.159, 0.9593], ["O", 0.121, 0.4808, 0.7004], ["O", 0.9555, 0.483, 0.8278], ["Y", 0.1182, 0.9839, 0.6802], ["Y", 0.6983, 0.913, 0.6859], ["O", 0.4933, 0.0, 0.9579], ["O", 0.1864, 0.8083, 0.8219], ["Y", 0.7474, 0.4259, 0.7446], ["Y", 0.3851, 0.7213, 0.8055], ["O", 0.7106, 0.7517, 0.7179], ["Hf", 0.1207, 0.0678, 0.8814], ["O", 0.4765, 0.0901, 0.6989], ["O", 0.4358, 0.8341, 0.8522], ["O", 0.5808, 0.9981, 0.6533], ["O", 0.884, 0.9731, 0.7627], ["O", 0.3338, 0.1646, 0.9584], ["O", 0.307, 0.816, 0.915], ["Hf", 0.6298, 0.9724, 0.8637], ["O", 0.8307, 0.1296, 0.7054], ["Y", 0.9525, 0.0541, 0.8102], ["O", 0.0212, 0.9592, 0.8459], ["Y", 0.7026, 0.5963, 0.6821], ["O", 0.6732, 0.3924, 0.7925], ["O", 0.5017, 0.4226, 0.9003], ["O", 0.6224, 0.3193, 0.6535], ["Y", 0.0168, 0.3791, 0.7955], ["O", 0.8433, 0.6972, 0.9035], ["O", 0.2204, 0.7532, 0.7137], ["Hf", 0.2695, 0.0054, 0.7981], ["O", 0.3417, 0.5467, 0.9085], ["O", 0.1949, 0.3627, 0.6526], ["O", 0.1674, 0.9323, 0.899], ["O", 0.9938, 0.5311, 0.7605], ["O", 0.1656, 0.8291, 0.6561], ["Y", 0.4753, 0.7817, 0.9296], ["O", 0.8232, 0.1601, 0.7945], ["Y", 0.9031, 0.3969, 0.8714], ["Y", 0.6878, 0.4937, 0.9304], ["O", 0.6715, 0.1661, 0.8517], ["O", 0.6907, 0.7764, 0.653], ["O", 0.3551, 0.5316, 0.7296], ["O", 0.9745, 0.005, 0.9595], ["O", 0.4822, 0.7715, 0.6979], ["Y", 0.4575, 0.9902, 0.7434], ["O", 0.4086, 0.3955, 0.787], ["O", 0.2889, 0.227, 0.8617], ["O", 0.7946, 0.6664, 0.8246], ["O", 0.6402, 0.8187, 0.9607], ["O", 0.8331, 0.4507, 0.7002], ["Y", 0.3724, 0.8736, 0.6761], ["O", 0.209, 0.1897, 0.7053], ["O", 0.0065, 0.5426, 0.9576], ["O", 0.9836, 0.034, 0.6571], ["O", 0.1451, 0.3302, 0.9586], ["Hf", 0.2927, 0.326, 0.8244], ["Y", 0.4349, 0.269, 0.6838], ["Y", 0.0275, 0.7172, 0.9299], ["O", 0.9468, 0.2975, 0.909], ["Hf", 0.1951, 0.5864, 0.7409], ["O", 0.61, 0.7383, 0.8857], ["Y", 0.6225, 0.1784, 0.8033], ["Hf", 0.9018, 0.8137, 0.7469], ["O", 0.7271, 0.3696, 0.8962], ["Y", 0.9703, 0.6588, 0.8012], ["Hf", 0.8205, 0.1143, 0.7506]]}, "definitions": "The barrier for holes is the channel's valence edge less the insulator's, and that for electrons is the insulator's conduction edge less the channel's. By our own rule, the glass's valence edge passes over one filled level for every 20 anions, which in oxides usually puts it 0.2 to 0.7 eV under the highest, and with nitrogen can put it further. Its conduction edge passes over up to as many empty levels that are spread over fewer than ten atoms.", "run_times": ["r²SCAN and HSE06 on the channel's crystal (4 atoms): 11 s on 16 vCPUs (Intel Xeon).", "melt, quench and vibrations of the glass with PET-MAD, 6 runs (98 atoms): 1,055 to 2,148 s each on 4 vCPUs (AMD EPYC, Intel Xeon).", "r²SCAN relaxation of the glass in the DFT code, 6 runs (98 atoms): 150 to 453 s each on 16 vCPUs (AMD EPYC, Intel Xeon).", "levels of the glass in the DFT code, once with HSE06 and twice with dielectric-dependent PBE0, 6 runs (98 atoms): 297 to 705 s each on 16 vCPUs (AMD EPYC, Intel Xeon).", "melt and quench of the insulator on the channel with PET-MAD, 10 runs (283 atoms): 652 to 1,603 s each on 16 vCPUs (AMD EPYC, Intel Xeon).", "r²SCAN relaxation of the stack in the DFT code, 10 runs (373 atoms): 377 to 908 s each on 16 vCPUs (AMD EPYC, Intel Xeon)."]}